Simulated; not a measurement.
{"material": "W₂B on InAlAs₂(001)", "family": "metallic compounds on III–V and II–VI semiconductors", "design": {"semiconductor": "InAlAs2", "face": "(001)", "contact": "W2B"}, "name": "W₂B on InAlAs₂(001)", "semiconductor": "InAlAs2", "semiconductor_face": "(001)", "contact": "W2B", "contact_structure": "relaxed from COD 1511333", "contact_space_group": "I4/mcm", "spin": "none, so any magnetic order is left out", "terminating_element": null, "segregated_element": null, "method": "Periodic cells of alternating semiconductor and contact, each with two interfaces and its own orientation of the contact, which takes the strain. The learned potential PET-MAD chose each cell's endings and arrangement. Our DFT code then relaxed all but the semiconductor's middle in r²SCAN (PAW, 480 eV). A barrier joins r²SCAN's Fermi level to the bulk's HSE06 band edges through the electrostatic potential in that middle, with spin–orbit coupling in the valence edge. It and the interface energy are means of the cell's two interfaces. The interface energy is against the bulk semiconductor and the strained contact, whose strain energy is the learned potential's, at the chemical potentials given, which are in the middle of any range that is left free, and against the pure element for any added atoms. That with no reservoir has each cell at the potentials that favour it least, of those that the two crystals allow with the difference between the two mixed elements held as given. A relaxation has settled once its forces are under 0.12 eV/Å and the next step promises under 0.03 eV, or once they are under 0.35 eV/Å and two steps have gained under 0.03 eV.", "check_against_measurements": {"summary": "This method failed its comparison with measurements on such contacts. Against 47 published barriers of cleanly laid contacts on III–V crystals, nearly all pure metals and two on an antimony-covered face, it was 0.30 eV off (root mean square), and 0.19 eV too low on average. The difference between two contacts on one crystal was 0.22 eV off, which is worse than the 0.17 eV of predicting none, though the difference between two semiconductors under one metal did beat that. These compounds, the ordered alloys and interface energies are unchecked. So these values are this method's, and aren't known to be a real contact's.", "properties": {}}, "notes": ["with one cell, the barrier is that of the arrangement found, and another search could give a different one", "arsenic's chemical potential is against its layers as r²SCAN relaxed them, which lie much further apart than in grey arsenic", "every interface is clean and at 0 K; the search lets the outer 3 to 4 Å of each crystal mix, which for a reactive metal can take up most or all of the contact, as that may be only 11 Å thick", "the search is short and can miss the lowest arrangement, and the barriers have no image lowering or band bending", "the k-mesh is shifted to leave out the zone's centre, so states at a band's very edge aren't sampled; a negative barrier means that the Fermi level lies in the band, and its size is rough", "VASP supplied the band edges' small steps from the k-mesh to the true extrema, and the spin–orbit shift", "the two mixed elements' chemical potentials differ as the energies of formation of InAs and AlAs do, or as nearly as the contact allows", "InAlAs₂ is an ordered crystal, which stands for the alloy with equal parts"], "caution": "Some of these results are doubtful; see the notes after them.", "electron_barrier_eV": 0.69, "hole_barrier_eV": 0.67, "hse06_band_gap_eV": 1.36, "interface_energy_J_per_m2": 2.08, "interface_energy_with_no_reservoir_J_per_m2": 2.35, "values_are": "means over the cells", "cells_without_a_result": 0, "barrier_standard_error_eV": 0.19, "barrier_standard_error_is": "from the difference between a cell's two interfaces", "chemical_potentials_against_the_elements_eV": {"In": -0.37, "Al": -0.85, "As": -0.37, "W": -0.2, "B": -0.4}, "cells": [{"contact_face": "(211)", "contact_strains_percent": [2.4, 1.1], "area_angstrom2": 69.1, "formula": "Al16As37B23In16W48", "electron_barrier_eV": 0.69, "hole_barrier_eV": 0.67, "interface_energy_J_per_m2": 2.08, "rough_electron_barriers_at_the_semiconductors_upper_and_lower_faces_from_the_field_in_its_middle_eV": [0.87, 0.5], "k_mesh": [4, 4, 1], "largest_force_eV_per_angstrom": 0.054, "relaxation_settled": true, "thickest_mixed_layer_angstrom": 0.0, "contact_atoms": 71, "contact_atoms_over_3.6_angstrom_from_the_semiconductors": 47, "structure_from_the_learned_potential": {"lattice_angstrom": [[-8.311, 0.0, 0.0], [-4.156, -8.311, 0.0], [1.17, 3.928, 38.103]], "species": ["B", "B", "W", "W", "W", "W", "W", "W", "W", "W", "B", "B", "B", "B", "W", "W", "W", "W", "W", "W", "W", "W", "B", "B", "As", "As", "As", "As", "As", "In", "In", "In", "As", "As", "As", "In", "As", "Al", "Al", "Al", "Al", "As", "As", "As", "As", "In", "In", "In", "In", "As", "As", "As", "As", "Al", "Al", "Al", "Al", "As", "As", "As", "As", "In", "In", "In", "In", "As", "As", "As", "As", "Al", "Al", "Al", "Al", "As", "As", "As", "As", "In", "In", "In", "In", "As", "As", "As", "As", "Al", "Al", "Al", "Al", "As", "As", "As", "As", "B", "W", "W", "W", "W", "W", "W", "W", "B", "W", "B", "B", "B", "W", "W", "W", "W", "W", "W", "W", "W", "B", "B", "B", "B", "W", "W", "W", "W", "W", "W", "W", "W", "B", "B", "B", "B", "W", "W", "W", "W", "W", "W", "W", "W", "B", "B"], "cartesian_positions_angstrom": [[-5.139, -3.557, -16.613], [-11.383, -7.705, -16.589], [-9.122, -4.214, -16.5], [-7.054, -8.317, -16.453], [-8.42, -1.386, -16.138], [-3.641, -5.444, -16.144], [-5.681, -1.292, -16.12], [-6.401, -5.558, -16.084], [-2.954, -2.616, -15.868], [-9.242, -6.798, -15.825], [-6.902, -3.292, -15.692], [-4.852, -7.44, -15.672], [-9.326, -2.926, -14.639], [-7.394, -7.038, -14.399], [-4.982, -3.539, -14.302], [-11.32, -7.723, -14.252], [-1.658, -0.64, -14.025], [-7.873, -4.76, -13.95], [-2.333, -4.82, -13.913], [-4.395, -0.703, -13.804], [-7.278, -2.102, -13.676], [-5.246, -6.25, -13.626], [-3.032, -2.57, -13.598], [-9.084, -6.768, -13.608], [-9.532, -2.78, -12.399], [-6.128, -4.2, -12.097], [-6.234, -0.459, -11.994], [-6.662, -7.966, -11.841], [-9.1, -5.688, -11.887], [-3.397, -6.339, -11.481], [-6.264, -2.272, -10.096], [-2.037, -1.638, -10.05], [-4.068, -6.222, -8.817], [-4.143, -2.059, -8.582], [-8.308, -2.13, -8.5], [-6.522, -6.123, -9.79], [-8.77, -6.224, -8.574], [-8.338, -4.274, -7.178], [-4.11, -4.188, -7.313], [-8.312, -8.213, -7.226], [0.064, 0.046, -7.297], [-10.419, -4.156, -5.879], [-6.195, -4.169, -5.934], [-10.384, -8.305, -5.891], [-6.188, -8.304, -5.94], [-10.389, -6.233, -4.298], [-6.233, -6.233, -4.298], [-6.233, -2.078, -4.298], [-2.078, -2.078, -4.298], [-8.311, -6.233, -2.695], [-4.156, -6.233, -2.695], [-4.156, -2.078, -2.695], [-8.311, -2.078, -2.695], [-8.311, -4.156, -1.348], [-4.156, -4.156, -1.348], [-8.311, -8.311, -1.348], [0.0, 0.0, -1.348], [-10.389, -4.156, 0.0], [-6.233, -4.156, 0.0], [-10.389, -8.311, 0.0], [-6.233, -8.311, 0.0], [-10.389, -6.233, 1.603], [-6.233, -6.233, 1.603], [-6.233, -2.078, 1.603], [-2.078, -2.078, 1.603], [-8.311, -6.233, 3.206], [-4.156, -6.233, 3.206], [-4.156, -2.078, 3.206], [-8.311, -2.078, 3.206], [-8.311, -4.156, 4.554], [-4.156, -4.156, 4.554], [-8.311, -8.311, 4.554], [0.0, 0.0, 4.554], [-10.378, -4.15, 5.857], [-6.246, -4.215, 5.912], [-10.394, -8.383, 5.915], [-6.232, -8.227, 5.933], [-10.414, -6.247, 7.412], [-2.014, -2.05, 7.424], [-6.316, -2.182, 7.545], [-6.231, -6.192, 7.682], [-4.097, -2.247, 8.972], [-8.471, -6.097, 9.153], [-4.01, -6.09, 9.186], [-8.374, -1.971, 9.201], [-4.332, -0.082, 10.085], [-4.034, -8.066, 10.619], [-3.692, -4.04, 10.695], [-8.892, -3.923, 10.728], [-2.243, -0.297, 11.302], [-6.173, -1.264, 11.328], [-6.358, -4.861, 11.39], [-9.762, -6.41, 12.301], [-3.666, -2.298, 12.899], [-7.5, -2.838, 12.937], [-5.497, -6.933, 12.964], [-2.12, -4.04, 13.034], [-4.174, -0.094, 13.079], [-7.131, 0.012, 13.254], [-4.819, -4.208, 13.304], [-1.521, -1.4, 13.486], [-5.317, -1.994, 13.662], [-7.678, -5.44, 13.625], [-3.476, -6.042, 13.727], [-7.937, -1.557, 14.912], [-5.804, -5.715, 14.975], [-9.834, -6.368, 15.012], [-3.54, -2.217, 15.151], [-7.081, -7.708, 15.363], [-9.147, -3.575, 15.385], [-6.381, -3.434, 15.369], [-4.354, -7.632, 15.427], [-5.732, -0.668, 15.684], [-3.627, -4.824, 15.743], [-1.39, -1.306, 15.848], [-7.645, -5.451, 15.901], [-10.015, -5.096, 17.091], [-3.837, -0.914, 17.116], [-5.72, -5.706, 17.272], [-7.796, -1.558, 17.251], [-8.548, -6.986, 17.538], [-2.296, -2.825, 17.553], [-5.051, -2.904, 17.632], [-11.275, -7.062, 17.618], [-7.88, -4.172, 17.907], [-1.66, -0.028, 17.903], [-3.547, -4.802, 18.074], [-5.624, -0.647, 18.043], [-5.974, -4.43, 19.308], [-8.052, -0.282, 19.277], [-9.94, -5.056, 19.453], [-3.718, -0.904, 19.454], [-4.46, -6.334, 19.732], [-6.545, -2.168, 19.741], [-9.295, -2.267, 19.808], [-7.216, -6.406, 19.797], [-3.803, -3.526, 20.101], [-10.025, -7.682, 20.102], [-7.78, -4.156, 20.249], [-1.55, -0.004, 20.239]]}, "structure_relaxed_in_r2scan": {"lattice_angstrom": [[-8.311, 0.0, 0.0], [-4.156, -8.311, 0.0], [1.168, 3.914, 38.1]], "species": ["B", "B", "W", "W", "W", "W", "W", "W", "W", "W", "B", "B", "B", "B", "W", "W", "W", "W", "W", "W", "W", "W", "B", "B", "As", "As", "As", "As", "As", "In", "In", "In", "As", "As", "As", "In", "As", "Al", "Al", "Al", "Al", "As", "As", "As", "As", "In", "In", "In", "In", "As", "As", "As", "As", "Al", "Al", "Al", "Al", "As", "As", "As", "As", "In", "In", "In", "In", "As", "As", "As", "As", "Al", "Al", "Al", "Al", "As", "As", "As", "As", "In", "In", "In", "In", "As", "As", "As", "As", "Al", "Al", "Al", "Al", "As", "As", "As", "As", "B", "W", "W", "W", "W", "W", "W", "W", "B", "W", "B", "B", "B", "W", "W", "W", "W", "W", "W", "W", "W", "B", "B", "B", "B", "W", "W", "W", "W", "W", "W", "W", "W", "B", "B", "B", "B", "W", "W", "W", "W", "W", "W", "W", "W", "B", "B"], "cartesian_positions_angstrom": [[-5.118, -3.54, -16.607], [-11.385, -7.704, -16.599], [-9.096, -4.189, -16.516], [-7.038, -8.314, -16.464], [-8.403, -1.387, -16.128], [-3.62, -5.455, -16.161], [-5.668, -1.27, -16.16], [-6.363, -5.542, -16.086], [-2.937, -2.628, -15.862], [-9.243, -6.815, -15.863], [-6.86, -3.275, -15.686], [-4.834, -7.435, -15.655], [-9.316, -2.934, -14.641], [-7.369, -7.029, -14.453], [-4.948, -3.519, -14.297], [-11.29, -7.717, -14.258], [-1.68, -0.634, -14.054], [-7.889, -4.741, -14.01], [-2.341, -4.831, -13.931], [-4.428, -0.669, -13.795], [-7.338, -2.11, -13.692], [-5.272, -6.217, -13.622], [-3.001, -2.57, -13.573], [-9.113, -6.741, -13.64], [-9.553, -2.716, -12.347], [-6.13, -4.157, -12.132], [-6.24, -0.525, -11.983], [-6.679, -7.967, -11.846], [-9.108, -5.636, -11.894], [-3.394, -6.43, -11.5], [-6.297, -2.296, -10.074], [-2.069, -1.626, -10.026], [-4.046, -6.234, -8.838], [-4.171, -2.069, -8.561], [-8.339, -2.138, -8.48], [-6.513, -6.143, -9.833], [-8.772, -6.23, -8.594], [-8.348, -4.289, -7.18], [-4.11, -4.202, -7.312], [-8.329, -8.216, -7.227], [0.047, 0.04, -7.3], [-10.423, -4.158, -5.869], [-6.2, -4.17, -5.934], [-10.398, -8.307, -5.883], [-6.204, -8.302, -5.936], [-10.389, -6.233, -4.298], [-6.233, -6.233, -4.298], [-6.233, -2.078, -4.298], [-2.078, -2.078, -4.298], [-8.311, -6.233, -2.695], [-4.156, -6.233, -2.695], [-4.156, -2.078, -2.695], [-8.311, -2.078, -2.695], [-8.311, -4.156, -1.348], [-4.156, -4.156, -1.348], [-8.311, -8.311, -1.348], [0.0, 0.0, -1.348], [-10.389, -4.156, 0.0], [-6.233, -4.156, 0.0], [-10.389, -8.311, 0.0], [-6.233, -8.311, 0.0], [-10.389, -6.233, 1.603], [-6.233, -6.233, 1.603], [-6.233, -2.078, 1.603], [-2.078, -2.078, 1.603], [-8.311, -6.233, 3.206], [-4.156, -6.233, 3.206], [-4.156, -2.078, 3.206], [-8.311, -2.078, 3.206], [-8.311, -4.156, 4.554], [-4.156, -4.156, 4.554], [-8.311, -8.311, 4.554], [0.0, 0.0, 4.554], [-10.378, -4.151, 5.859], [-6.243, -4.214, 5.91], [-10.39, -8.385, 5.914], [-6.236, -8.222, 5.931], [-10.376, -6.251, 7.414], [-2.052, -2.048, 7.42], [-6.301, -2.182, 7.542], [-6.232, -6.188, 7.678], [-4.113, -2.215, 9.006], [-8.448, -6.074, 9.172], [-4.004, -6.065, 9.157], [-8.383, -1.948, 9.146], [-4.33, -0.042, 10.143], [-4.032, -8.054, 10.585], [-3.652, -4.051, 10.709], [-8.888, -3.841, 10.736], [-2.214, -0.342, 11.313], [-6.212, -1.232, 11.312], [-6.32, -4.856, 11.378], [-9.761, -6.4, 12.305], [-3.656, -2.295, 12.921], [-7.462, -2.869, 12.945], [-5.483, -6.952, 12.956], [-2.123, -4.035, 13.041], [-4.184, -0.091, 13.064], [-7.136, 0.013, 13.277], [-4.825, -4.222, 13.32], [-1.538, -1.413, 13.497], [-5.344, -2.007, 13.694], [-7.67, -5.45, 13.633], [-3.497, -6.043, 13.748], [-7.939, -1.579, 14.895], [-5.789, -5.735, 14.968], [-9.842, -6.385, 15.028], [-3.547, -2.199, 15.162], [-7.078, -7.726, 15.391], [-9.148, -3.584, 15.412], [-6.386, -3.453, 15.364], [-4.346, -7.658, 15.423], [-5.736, -0.694, 15.704], [-3.632, -4.839, 15.756], [-1.396, -1.324, 15.85], [-7.655, -5.464, 15.894], [-10.02, -5.102, 17.08], [-3.835, -0.913, 17.115], [-5.713, -5.699, 17.266], [-7.788, -1.546, 17.245], [-8.554, -6.984, 17.537], [-2.303, -2.839, 17.554], [-5.051, -2.903, 17.647], [-11.266, -7.058, 17.628], [-7.891, -4.19, 17.889], [-1.666, -0.035, 17.892], [-3.556, -4.807, 18.09], [-5.637, -0.652, 18.05], [-5.974, -4.437, 19.298], [-8.033, -0.286, 19.256], [-9.923, -5.06, 19.453], [-3.709, -0.896, 19.448], [-4.468, -6.338, 19.728], [-6.548, -2.188, 19.726], [-9.282, -2.272, 19.8], [-7.201, -6.416, 19.795], [-3.815, -3.55, 20.114], [-10.023, -7.704, 20.1], [-7.777, -4.169, 20.24], [-1.552, -0.013, 20.245]]}}], "notes_on_the_results": {"notes": ["in cell 1 the two interfaces together are rich in the semiconductor's anions, as the search could choose among a face's endings and add atoms; a real contact with fewer to draw on could have another barrier", "the search could add or remove atoms at the chemical potentials given, as if from a reservoir, and the interface energy includes what that gained; had the two crystals been their only source, with pure elements left over or the alloy's proportions shifted, the same cells would give 2.35 J/m², or less if those elements reacted in turn", "along (001) this ordered alloy is a stack of pure planes, and the search tried only three of each face's four endings, so which parent compound's layer meets the contact, and a surplus of up to a plane, may come from that limit or from only a slight preference"]}, "run_times": ["structure search with the learned potential PET-MAD, 2 runs (137 to 140 atoms): 751 to 754 s each on 16 vCPUs (AMD EPYC).", "r²SCAN relaxation in our DFT code (140 atoms): 220 s on 16 vCPUs (AMD EPYC).", "r²SCAN single point in our DFT code (140 atoms): 742 s on 16 vCPUs (AMD EPYC)."]}